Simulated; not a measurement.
{"step": "H2* + F* → HF* + H*", "face": "MnP-type RhSi(011)", "about": "Part of a network of reactions for the thermal atomic layer deposition of RhSi on itself. The slab was cut from the crystal at rev-vdW-DF2's lattice (a = 5.570, b = 3.107, c = 6.393 Å), and is 7.0 Å thick, with its lowest 50% of atoms held and Si outermost. In rev-vdW-DF2 it had the lowest surface energy of 38 endings of 9 low-index faces that aren't polar, each in its smallest cell, at chemical potentials midway between those of the film's equilibria with its two neighbouring solids. In rev-vdW-DF2's tests of this slab with Cl, CO and an adatom, a finer k-mesh than the energies' moved an energy of adsorption by up to 0.02 eV (1.2%), and more held layers by 0.05 eV (3.8%), where the percentages are of those energies' mean size. The film is taken to be this form of the crystal, though it may grow in another, or be amorphous.", "method": "Plane-wave PAW DFT in our DFT code. rev-vdW-DF2 made the structures and vibrations, from starts that learned potentials proposed, and r²SCAN+rVV10, optB88-vdW and RPBE are single points on those structures. optB88-vdW is close kin to rev-vdW-DF2, so their agreement shows little, and RPBE has no dispersion, so it binds large fragments too weakly. A star marks what is adsorbed. Each fragment is alone in its cell on a clean face, where a film that grows is crowded and rough. Energies are electronic, with no zero-point energy unless they say so. The slab is Rh48Si48, with its lowest 48 atoms held, in a cell of 1.58 nm² by 22.5 Å, with a dipole correction. Its k-mesh is 2×2 shifted for structures and 2×2 shifted for energies, which are extrapolated from a Gaussian smearing of 0.2 eV. Each energy had a search for lower electronic states. rev-vdW-DF2's also tested for a magnet, and the other methods have spin only where it found one. Wavenumbers are with the slab held still, so by the reduced mass the stretch of a bond to one of its atoms is too low, by up to about half where that atom is much the lighter. Reactants and products are each at their lowest found, and apart, from runs that aren't among those timed here. For a metal complex that any cycle doses, a whole silane, H2, O2, O3 and N2O, that is only among the forms in which it lands from the gas. Atoms count as bonded within 1.22 times the sum of their covalent radii plus 0.1 Å, and hollows of different stacking aren't told apart.", "search": "The learned potential PET-MAD began 18 scans and 40 guesses with the bonds half made, and refined the lowest, which it also tried at 24 other places. Another learned potential climbed from 32 copies of the lowest tops. DFT tried 4 of the lowest paths, and a lower one may exist. Moves between sites and conformers are taken to be faster than the step. One calculator jumped between all these structures, which is the likely cause of any warning on its trajectory's energy.", "known_errors": ["Against 15 barriers of small molecules on Ru, Rh, Ir and NiAl, derived from measurements (three are those of functionals that match molecular beams, one of them RPBE), the mean absolute error was 0.41 eV (46% of the mean size) in rev-vdW-DF2, 0.50 (55%) in r²SCAN+rVV10, 0.35 (39%) in optB88-vdW and 0.16 (18%) in RPBE. On average rev-vdW-DF2 put the 7 from the gas 0.56 eV (77%) too low, the 5 splittings on the surface 0.29 eV (31%) too low and the 3 recombinations 0.28 eV (22%) too high. In rev-vdW-DF2, 29 differences between them of over 0.2 eV (0.87 on average) were 58% off, and 86% had the right sign. So rev-vdW-DF2 missed our pass mark (0.2 eV and 25%, with differences under 50% off and 85% right in sign). RPBE met it. Trends between faces are barely tested. No measured case had a halogen, a precursor or a large ligand, or was on Mo or a silicide.", "A random 162 steps were searched again on PET-MAD alone, about three times as hard and from another seed. In rev-vdW-DF2 its top was over 0.1 eV lower (about 14% of a typical barrier) in 24, and that much higher in 11. Only 10 of the lower ones were converged saddles that lead to the products, and those were at most 0.5 eV lower.", "As a test of the program alone, VASP made r²SCAN+rVV10 single points on the same structures for 1099 steps of smaller fragments without spin. Its barriers differed from our DFT code's by a mean 0.004 eV (0.6% of their mean size), and by at most 0.03."], "outcome": "The top is a saddle that was converged on DFT's forces, with a negative curvature along its mode. DFT relaxations from its two sides gave the structures before and after it. Those could stop at 0.05 eV/Å, so either may be a shelf and no true minimum.", "reaction_energy_eV": {"rev-vdW-DF2": 1.06, "r²SCAN+rVV10": 1.07, "optB88-vdW": 1.13, "RPBE": 1.05, "range": "0.08 eV, 7% of their mean size (0.07 eV without RPBE)", "signs": "agree"}, "in_rev-vdW-DF2": {"apart": {"H2*": "no bond to the slab", "F*": "F to 1 Si", "HF*": "no bond to the slab", "H*": "H to 1 Si"}, "along_the_path": {"before": {"eV_against_the_top_on_the_structures_mesh": -1.51, "parting_H1–H2_Å": 0.75, "forming_H1–F3_Å": 2.77, "bonded": "F to 1 Si"}, "top": {"eV_against_the_top_on_the_structures_mesh": 0.0, "parting_H1–H2_Å": 1.1, "forming_H1–F3_Å": 1.16, "bonded": "H to 1 Si; F to 1 Si"}, "after": {"eV_against_the_top_on_the_structures_mesh": -0.35, "parting_H1–H2_Å": 1.72, "forming_H1–F3_Å": 0.95, "bonded": "H to 1 Si"}}, "at_the_top": {"bonds_to_the_slab_Å": {"H2–Si(s)": [1.67], "F3–Si(s)": [1.92]}, "own_bonds_Å": {"H1–F3": 1.16}, "bader_charge_e": -0.78, "bader_charges_e": {"H1": 0.53, "H2": -0.54, "F3": -0.77}, "work_function_eV": {"clean": 4.84, "with_it": 4.84}, "largest_move_of_a_slab_atom_Å": 0.19, "wavenumbers_cm-1": "973i 114 213 405 481 1010 1042 1244 1591", "structure_Å": "H1 0.00 0.00 1.84; H2 -0.80 -0.74 1.77; F3 0.86 0.78 1.92; Si(s) -1.06 -1.15 0.17; Si(s) 1.28 1.32 0.13"}}, "run_times": ["a search for a fragment's poses with the learned potential PET-MAD (98 atoms): 205 s on 16 vCPUs (AMD EPYC).", "a search for a step's saddles with the learned potential PET-MAD (99 atoms): 2,343 s on 16 vCPUs (AMD EPYC).", "rev-vdW-DF2 search for a saddle and its ends in our DFT code, with the learned potential PET-MAD choosing the steps, 2 runs (99 atoms): 491 to 3,924 s each on 16 vCPUs (AMD EPYC).", "rev-vdW-DF2 relaxation of a slab in our DFT code (96 atoms): 34 s on 16 vCPUs (AMD EPYC).", "rev-vdW-DF2 single point on a slab in our DFT code, with a search for lower electronic states, 3 runs (96 to 99 atoms): 20 to 275 s each on 16 vCPUs (AMD EPYC).", "r²SCAN+rVV10 single point on a slab in our DFT code, with a search for lower electronic states, 2 runs (96 to 99 atoms): 98 to 142 s each on 16 vCPUs (AMD EPYC).", "optB88-vdW single point on a slab in our DFT code, with a search for lower electronic states, 2 runs (96 to 99 atoms): 34 to 55 s each on 16 vCPUs (AMD EPYC, Intel Xeon).", "RPBE single point on a slab in our DFT code, with a search for lower electronic states, 2 runs (96 to 99 atoms): 19 to 20 s each on 16 vCPUs (AMD EPYC).", "searches for saddles and their ends with a learned potential, and not DFT (99 atoms): 20 s on one shared H100.", "rev-vdW-DF2 force constants of an adsorbate by finite differences in our DFT code (99 atoms): 240 s on 16 vCPUs (AMD EPYC)."]}